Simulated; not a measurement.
{"formula": "Sc3Rh4Ge", "space_group": "P4/mmm", "property": "Bader charges", "method": {"name": "r²SCAN, with Bader's analysis of the density", "program": "our DFT code", "known_error": "In our tests on over 100 crystals, our DFT code's and VASP's mean charges of an element differed by 0.01 e in the median, and by about 0.3 e at most, in perchlorates, where our DFT code's match a calculation with all the electrons."}, "notes": ["A Bader charge is not an oxidation state: in a salt it's usually smaller, and in an alloy it also counts how the atoms share the space.", "Our own script averages the atoms' charges, and gives any maximum of the density on a bond between two like atoms of a non-metal or metalloid to those atoms.", "Electrons between the atoms, as in an electride, count as an atom's unless the density has a maximum there."], "structure": {"cell": {"a": 4.467, "c": 6.286}, "sites": [["Sc", "1a", 0, 0, 0], ["Sc", "1b", 0, 0, 0.5], ["Sc", "1c", 0.5, 0.5, 0], ["Rh", "4i", 0, 0.5, 0.2551], ["Ge", "1d", 0.5, 0.5, 0.5]], "relaxed_in": "r²SCAN", "starting_structure": "a calculated one from the Alexandria database"}, "values": {"mean_charges_e": {"Sc": 1.57, "Rh": -1.18, "Ge": 0.01}, "mean_basin_volumes_Å3": {"Sc": 9.7, "Rh": 20.2, "Ge": 15.4}}, "ground_state": {"method": "r²SCAN", "program": "our DFT code", "energy_above_hull_meV_per_atom": 39, "magnetic_order": "none"}, "run_times": {"this_property": ["Our DFT code, r²SCAN single point with Bader charges (8 atoms, 720 k-points): 20 s on 4 vCPUs (AMD EPYC)."]}}